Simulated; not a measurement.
{"formula": "Rb4PaNp3S8", "space_group": "R-3m", "property": "Mössbauer parameters", "of": {"nucleus": "237Np"}, "method": {"name": "r²SCAN+rVV10", "program": "dft", "known_error": "In our tests its isomer shifts missed 6 measured ones by 6 mm/s on average, of a range of 92."}, "notes": ["The parameters are for atoms at rest. They are calculated with harder PAW data than usual. Velocities are for the γ ray of 59.54 keV. The coupling is eQVzz, for the ground level's tabulated quadrupole moment Q of +3886 mb (Stone, IAEA, INDC(NDS)-0833, 2021).", "The isomer shift is against NpAl₂, from the density at the nucleus by a straight line that is fitted to the measured shifts of 6 sites. So few sites, of which only one is in a metal, make the known error itself unsure. The one of Np(VI) was missed by 16 mm/s when it was left out of the fit. We haven't compared this nucleus's calculated couplings with measured ones.", "Spin–orbit coupling is left out, which can move the gradients at and beside Pa and Np. In our tests it moved some heavy elements' by next to nothing, and Bi's in Bi₂Se₃ by over half.", "The gradients are those of the magnetic state, whose order, uneven filling of the orbitals or slight distortion can give a site a gradient or an asymmetry that the structure's symmetry forbids.", "The remaining notes are on the crystal's structure and ground state.", "Few compounds of Pa have been made, so a missing competing phase is likelier than usual.", "A partly filled 5f shell has several states in r²SCAN, and a calculation can end in one that is up to 0.1 eV per atom above the lowest, with another gap and another ranking of the magnetic orders.", "The ground state's moments on protactinium and neptunium are the spins alone, without the orbital moments that spin–orbit coupling brings. The real moments on protactinium and neptunium, and their order, may be quite different, or they may vanish.", "r²SCAN+rVV10 can give a metal moments that are too large, or that the real one lacks, and can choose the wrong order."], "caution": "The crystal's structure or ground state is in some doubt; see the notes after the results.", "values": {"sites": {"Np": {"isomer_shift_mm_per_s": 22, "quadrupole_coupling_mm_per_s": null}}}, "structure": {"cell": {"a": 8.234, "c": 22.964}, "sites": [["Rb", "3a", 0, 0, 0], ["Rb", "9e", 0.5, 0, 0], ["Pa", "3b", 0, 0, 0.5], ["Np", "9d", 0.5, 0, 0.5], ["S", "6c", 0, 0, 0.2331], ["S", "18h", 0.1634, 0.8366, 0.5661]], "relaxed_in": "r²SCAN+rVV10", "starting_structure": "a calculated one from the Alexandria database"}, "ground_state": {"method": "r²SCAN+rVV10", "program": "dft", "energy_above_hull_meV_per_atom": 13, "magnetic_order": "ferromagnetic", "kind_of_order_is_decided_in_this_method": false}, "notes_on_the_results": {"notes": ["At Np the calculation gives a quadrupole coupling eQVzz of +25.88 mm/s, from Vzz = +13.2 at 69° to its shortest bond (to S) and η = 0.10, with Vzz in 10²¹ V/m².", "No quadrupole coupling is given as a value, since the f shell may be partly filled, and this calculation can't be relied on for which of its orbitals are filled.", "No hyperfine field is given, since at Np it usually comes mostly from the 5f electrons' orbital moment, which needs spin–orbit coupling.", "The remaining notes are on the crystal's structure and ground state.", "The magnetic order is undecided, since the lowest states are too close to rank with confidence.", "The ground state's Fermi level lies about 0.3 eV above a gap of about 0.5 eV, with 2 electrons between them for every 16 atoms. r²SCAN puts the filled 5f levels of protactinium and neptunium too high and the empty ones too low, which can close a gap, and then makes its magnetic order unreliable.", "Spin–orbit coupling takes the ground state's density of states at the Fermi level from 0.29 to 0.46 per eV per atom."]}, "run_times": {"this_property": ["r²SCAN+rVV10 single point with electric field gradients, 2 runs (16 atoms, spin-polarised, 800 eV cutoff): 8.1 min (6×6×6 k-mesh) and 11 min (448 k-points) on 16 vCPUs (Intel Xeon)."]}}